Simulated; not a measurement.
{"formula": "K4LiReO6", "space_group": "C2/m", "property": "electric field gradients and quadrupole couplings", "method": {"name": "r²SCAN", "program": "dft", "known_error": "In our tests on 74 crystals, 83 quadrupole couplings of various elements lay typically 10% from the measured ones, and within 25% four times in five, though small ones can be far off."}, "notes": ["The gradients are for atoms at rest. Vzz is the tensor's principal value of largest size. A coupling is the size of eQVzz/h, for the isotope's tabulated quadrupole moment Q (Stone, IAEA, INDC(NDS)-0833, 2021). A site's number counts its element's sites in the structure's order. The gradients are calculated with harder PAW data than usual, which can change the gradients at elements other than Re by about a tenth.", "Spin–orbit coupling is left out, which can move the gradients at and beside Re. In our tests it moved some heavy elements' by next to nothing, and Bi's in Bi₂Se₃ by over half.", "The remaining notes are on the crystal's structure and ground state.", "The gap in r²SCAN is typically 20 to 30% too narrow, by our tests."], "caution": "Some of these results are doubtful; see the notes after them.", "values": {"sites": {"K1": {"Vzz_1e21_V_per_m2": 3.57, "asymmetry": 0.82, "isotope": "39K", "quadrupole_coupling_size_MHz": 5.2, "highest_NQR_line_MHz": 2.88}, "K2": {"Vzz_1e21_V_per_m2": 4.12, "asymmetry": 0.72, "isotope": "39K", "quadrupole_coupling_size_MHz": 6.01, "highest_NQR_line_MHz": 3.25}, "Li": {"Vzz_1e21_V_per_m2": 0.35, "asymmetry": 0.27, "isotope": "7Li", "quadrupole_coupling_size_MHz": 0.343, "highest_NQR_line_MHz": 0.174}, "Re": {"Vzz_1e21_V_per_m2": -19.3, "asymmetry": 0.59, "Vzz_axis": "towards a neighbouring O", "isotope": "187Re", "quadrupole_coupling_size_MHz": 903, "highest_NQR_line_MHz": 256}, "O1": {"Vzz_1e21_V_per_m2": 0.99, "asymmetry": 0.88, "isotope": "17O", "quadrupole_coupling_size_MHz": 0.615, "highest_NQR_line_MHz": 0.166}, "O2": {"Vzz_1e21_V_per_m2": 2.48, "asymmetry": 0.8, "isotope": "17O", "quadrupole_coupling_size_MHz": 1.53, "highest_NQR_line_MHz": 0.419}}}, "structure": {"cell": {"a": 6.301, "b": 10.809, "c": 6.169, "beta": 120.77}, "sites": [["K", "4g", 0, 0.3231, 0], ["K", "4h", 0, 0.1672, 0.5], ["Li", "2a", 0, 0, 0], ["Re", "2d", 0, 0.5, 0.5], ["O", "4i", 0.3334, 0, 0.6762], ["O", "8j", 0.2234, 0.3779, 0.7259]], "relaxed_in": "r²SCAN", "starting_structure": "a calculated one from the Open Quantum Materials Database"}, "ground_state": {"method": "r²SCAN", "program": "dft", "energy_above_hull_meV_per_atom": 54, "magnetic_order": "none"}, "notes_on_the_results": {"notes": ["By Löwdin's projections, Re's d orbitals hold 4.52 electrons, and dxy + dx²−y² − (dxz + dyz)/2 − dz² is −0.03, with z along the axis of Vzz. These counts move charge from anions to cations, so they compare only between sites with like neighbours, and to about 0.03 electron. A positive imbalance makes Vzz more positive, but uneven p orbitals, which aren't counted, often outweigh it.", "Where the asymmetry is near 1, Vzz's sign and axis say little."]}, "run_times": {"this_property": ["r²SCAN single point with electric field gradients (12 atoms, 6×6×6 k-mesh, 800 eV cutoff): 61 s on 4 vCPUs (Intel Xeon).", "r²SCAN single point (12 atoms, 6×6×6 k-mesh): 22 s on 4 vCPUs (Intel Xeon).", "Together these used 5.5 vCPU-minutes."]}}